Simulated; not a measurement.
{"formula": "Sc2AlF9", "space_group": "P-3m1", "property": "Seebeck coefficient against doping and temperature", "of": {"carriers": "electrons"}, "method": {"name": "Boltzmann equation at a constant relaxation time, on HSE06's bands with spin–orbit coupling, as our own script fitted them to its levels and r²SCAN's", "program": "The DFT code and BoltzTraP2 26.3.1", "known_error": "In our only tests with gaps over 1 eV in r²SCAN, on three oxides and TiCoSb, whose gaps reach 2.2 eV, it fell short of all 14 measured coefficients, typically by a third."}, "notes": ["BoltzTraP2 interpolated the bands from 213 k-points that symmetry leaves distinct, and misses further points near the edges by about 1 meV.", "Each mass is that of one parabolic band with as many electrons and the same conductivity or Seebeck coefficient.", "The values without an axis are for grains of all orientations side by side.", "While one sign of carrier conducts, the coefficient depends on how the relaxation time changes with energy, and not on its length. The second set of values has scattering in proportion to the density of states, which in doped crystals missed measurements by more, nearly always falling short, and sometimes had the wrong sign.", "Doping only moves the Fermi level in the static crystal's bands, which is crude at 10²¹ per cm³. Phonon drag and polarons are left out, and whether the crystal can be so doped or so heated isn't calculated.", "The remaining notes are on the crystal's structure and ground state.", "The gap of a halide in r²SCAN is typically 25 to 35% too narrow, by our tests."], "caution": "Some of these results are doubtful; see the notes after them.", "structure": {"cell": {"a": 5.486, "c": 6.748}, "sites": [["Sc", "2d", "1/3", "2/3", 0.3188], ["Al", "1a", 0, 0, 0], ["F", "3f", 0.5, 0, 0.5], ["F", "6i", 0.1561, 0.8439, 0.1531]], "relaxed_in": "r²SCAN", "starting_structure": "a calculated one, made by putting other elements into a structure from the Materials Project or the Crystallography Open Database and relaxing it with the learned potential PET-OMat"}, "values": {"net_doping_per_cm3": [1e+18, 1e+19, 1e+20, 1e+21], "seebeck_coefficient_microvolt_per_K": {"300 K": [-823, -625, -427, -230], "600 K": [-876, -678, -480, -281], "900 K": [-899, -701, -502, -303]}, "seebeck_coefficient_with_scattering_by_density_of_states_microvolt_per_K": {"300 K": [-776, -578, -383, -205], "600 K": [-882, -684, -486, -292], "900 K": [-916, -718, -520, -322]}, "seebeck_coefficient_by_axis_microvolt_per_K": {"a": {"300 K": [-830, -632, -434, -238], "600 K": [-883, -685, -486, -288], "900 K": [-905, -706, -508, -308]}, "c": {"300 K": [-788, -589, -391, -191], "600 K": [-824, -626, -427, -226], "900 K": [-846, -647, -449, -248]}}, "conductivity_over_relaxation_time_1e18_per_ohm_m_s": {"300 K": [0.0058, 0.058, 0.58, 5.7], "600 K": [0.005, 0.05, 0.5, 4.9], "900 K": [0.0045, 0.045, 0.45, 4.4]}, "conductivity_over_relaxation_time_by_axis_1e18_per_ohm_m_s": {"a": {"300 K": [0.0073, 0.073, 0.73, 7.2], "600 K": [0.0066, 0.066, 0.66, 6.5], "900 K": [0.0061, 0.061, 0.61, 6.0]}, "c": {"300 K": [0.0029, 0.029, 0.29, 2.7], "600 K": [0.0017, 0.017, 0.17, 1.6], "900 K": [0.0012, 0.012, 0.12, 1.1]}}, "fermi_level_above_the_conduction_band_bottom_eV": {"300 K": [-0.18, -0.12, -0.06, 0.01], "600 K": [-0.42, -0.3, -0.18, -0.05], "900 K": [-0.66, -0.48, -0.31, -0.12]}, "conductivity_mass_in_electron_masses": {"300 K": [4.8, 4.8, 4.8, 5.0], "600 K": [5.7, 5.7, 5.7, 5.8], "900 K": [6.3, 6.3, 6.3, 6.4]}, "seebeck_mass_in_electron_masses": {"300 K": [13, 13, 13, 12], "600 K": [9.7, 9.7, 9.7, 9.4], "900 K": [7.7, 7.7, 7.7, 7.5]}, "highest_power_factor_over_relaxation_time_1e10_W_per_m_K2_s": {"300 K": 30, "600 K": 39, "900 K": 41}, "doping_at_that_power_factor_per_cm3": {"300 K": 1e+21, "600 K": 1e+21, "900 K": 1e+21}, "seebeck_coefficient_at_that_power_factor_microvolt_per_K": {"300 K": -230, "600 K": -281, "900 K": -303}, "gap_of_these_bands_eV": 8.97}, "ground_state": {"method": "r²SCAN", "program": "dft", "energy_above_hull_meV_per_atom": 6, "magnetic_order": "none"}, "notes_on_the_results": {"notes": ["The bands are r²SCAN's, corrected by a fit to HSE06's own levels at 54 k-points. Near the edges the fit misses a point that is left out of it by about 2 meV, on average.", "The bands have a gap of 8.97 eV, against a gap of 7.12 eV in r²SCAN with spin–orbit coupling.", "Within 0.3 eV of their bottom, the conduction bands have minima at Γ (one valley, shared by 2 bands) and at Γ (one valley, 0.03 eV higher).", "The highest power factor is sought among the dopings of 10¹⁷ to 10²¹ per cm³ that give the coefficient the carriers' own sign, and leave the Fermi level within 0.5 eV of the gap. At 300, 600 and 900 K it is still rising at one of those limits."]}, "run_times": {"this_property": ["r²SCAN+SOC single point with band energies, 5 runs (12 atoms, 72 k-points): from 6 s (bands at 6 k-points) to 20 s (bands at 104 k-points) on 16 vCPUs (AMD EPYC), summing to 62 s.", "Gaussian-process model of a hybrid's correction to the bands, 3 runs: 2 to 3 s each on 4 vCPUs (Intel Xeon), summing to 7 s.", "HSE06+SOC single point with band energies, 2 runs (12 atoms, 18 k-points, light settings): 89 s (bands at 20 k-points) and 2.1 min (bands at 28 k-points) on 16 vCPUs (AMD EPYC).", "BoltzTraP2, band interpolation and Boltzmann transport (12 atoms, 18 bands, 213 irreducible k-points): 8 s on 4 vCPUs (Intel Xeon).", "BoltzTraP2, band interpolation and search for valleys (12 atoms, 18 bands, 213 irreducible k-points): 6 s on 4 vCPUs (Intel Xeon).", "Together these used 75 vCPU-minutes."]}}